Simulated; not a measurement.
{"formula": "SrZn2As2", "space_group": "P-3m1", "property": "point defect", "of": {"defect": "Li on Sr's site"}, "method": {"name": "r²SCAN supercell at one k-point, searched from several starting structures in PBEsol, corrected for its size, and set against HSE06's band edges", "program": "VASP 6.6.1, with our DFT code for the band edges and the permittivity, and pydefect 0.10.1 for the correction", "known_error": "Twenty-four acceptors' levels were 0.26 eV from measured ones on average, and mostly too deep; formation energies were 0.5 eV off for Schottky and Frenkel pairs, nearly all in halides, and a like calculation of neutral oxygen vacancies was 0.8 eV off."}, "notes": ["Charges from +1 to −1 were calculated, in a supercell of 50 atoms whose images lie 10.3 Å apart. There, at one mean-value k-point, away from Γ, VASP relaxed nine defect structures with PBEsol, and then, with r²SCAN, the best at each charge that the defect held. A relaxation stops, often at its first step in the second functional, once it is predicted to gain under 4 meV more in the first or 8 meV in the second, and that gain is counted. One that runs out of steps may have up to 50 meV left. The size correction (after Kumagai and Oba) uses a static permittivity of 17 to 20 by axis.", "Only the nearest neighbours are listed, so longer bonds may be left out."], "caution": "Some of these results are doubtful; see the notes after them.", "values": {"host_band_gap_eV": 1.14, "stable_charges": [0, -1], "transition_levels": [{"charges": "0/-1", "above_valence_band_eV": 0.01, "below_conduction_band_eV": 1.13, "kind": "shallow acceptor"}], "formation_energy_with_fermi_level_at_valence_band_top_eV": {"0": 0.44, "-1": 0.46}, "formation_energy_with_fermi_level_in_mid_gap_eV": -0.11, "growth_for_these_energies": {"favours_the_defect": "most", "chemical_potentials_from_elements_at_0_K_eV": {"Li": -1.44, "Sr": -3.19}, "in_equilibrium_with": ["solid Zn₃As₂ from the Materials Project", "solid ZnAs₂ from the Materials Project", "solid LiZnAs from the Materials Project"]}}, "structure": {"cell": {"a": 4.214, "c": 7.271}, "sites": [["Sr", "1a", 0, 0, 0], ["Zn", "2d", "1/3", "2/3", 0.3713], ["As", "2d", "1/3", "2/3", 0.7278]], "relaxed_in": "r²SCAN", "starting_structure": "a calculated one from the Materials Project"}, "ground_state": {"method": "r²SCAN", "program": "our DFT code", "energy_above_hull_meV_per_atom": 0, "magnetic_order": "none"}, "notes_on_the_results": {"notes": ["Aligned by the mean electrostatic potential, HSE06's valence-band top lies 0.19 eV below r²SCAN's, and its conduction-band bottom 0.24 eV above r²SCAN's, whose gap is 0.71 eV with the supercell's settings. Unless it is said below, a deep level stays put while those edges move, so its depth changes by that edge's shift.", "The level (0/−1) is shallow: no deeper state of its hole was found by a search that began in PBEsol, and a hydrogen-like model with a calculated band mass of 0.37 free-electron masses binds it by roughly 0.015 eV.", "At a charge of −1, it has 6 As at 3.05 to 3.13 Å and 6 Zn at 3.60 to 3.65 Å, where Sr had 6 As at 3.14 Å and 6 Zn at 3.63 Å.", "With the Fermi level at the valence-band top, the formation energy is 1.65 eV at a charge of +1. By these runs that charge is never stable, and in a larger cell the defect may not keep it.", "With the Fermi level less than 0.69 eV below the conduction-band bottom its energy is below zero, so it would form until it had pushed the Fermi level back.", "The remaining notes are on the crystal's structure and ground state.", "Learned potentials relaxed some other structures of this formula and put them higher, and DFT didn't calculate them, so one may still be lower.", "At its size, the gap in r²SCAN is typically 20 to 40% too narrow, by our tests, and can be under half the real one."]}, "run_times": {"this_property": ["Our DFT code, r²SCAN single point (5 atoms, 144 k-points): 5 s on 4 vCPUs (Intel Xeon 6975P-C).", "Our DFT code, HSE06 single point with band energies (5 atoms, 196 k-points, bands at 2 k-points): 94 s on 16 vCPUs (AMD EPYC 7R43).", "Our DFT code, r²SCAN single point with band energies (5 atoms, 196 k-points, bands at 4 k-points): 3 s on 4 vCPUs (Intel Xeon 6975P-C).", "Our DFT code, r²SCAN DFPT Γ-point phonons, permittivity and Born charges with their ground state (5 atoms, 375 k-points, further k-points of its own for the field's response): 43 s on 16 vCPUs (AMD EPYC).", "pydefect, finite-size charge corrections, 8 runs: 2 to 4 s each on 4 vCPUs, summing to 28 s.", "Its runs, timed or not, include those on the perfect crystal, and any on an element, but not those behind its hull of competing phases."]}}